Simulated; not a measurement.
{"formula": "Cs5CrCl8", "space_group": "Cmmm", "property": "refractive index and optical absorption", "method": {"name": "r²SCAN+U+rVV10 by independent particles, moved to HSE06's gap, without excitons, local fields, phonons or spin–orbit coupling", "program": "dft", "known_error": "We have no test on magnets, and in our tests on 54 other crystals with direct gaps over 1.2 eV, it missed the refractive index measured below the gap by 3% on average."}, "notes": ["In a magnet one shift for all transitions is crude, and those within an ion's own shell, which colour many such crystals, are missing.", "The onsets share the error of HSE06's gap. In our tests on 44 magnetic insulators of 3d metals, HSE06 missed the measured gap, mostly an edge of absorption, by 0.7 eV on average, and was usually too wide.", "Coordinates of k are in the reciprocal axes of the conventional cell.", "The remaining notes are on the crystal's structure and ground state.", "In our tests on five chlorides and bromides, the gap in r²SCAN with a U was up to 1.5 eV too narrow.", "r²SCAN+U+rVV10 can choose the wrong magnetic order, or give one to a crystal that really has none."], "caution": "The crystal's structure or ground state is in some doubt; see the notes after the results.", "values": {"refractive_index_at_long_wavelengths": 1.55, "electronic_permittivity": 2.39, "refractive_index_at_589_nm": 1.57, "refractive_index_at_589_nm_by_polarisation": {"along a": 1.57, "along b": 1.56, "along c": 1.57}, "birefringence_at_long_wavelengths": 0.009, "birefringence_at_589_nm": 0.011, "abbe_number": 36, "onset_of_direct_absorption_at_1_per_μm_eV": 4.61, "onset_above_band_gap_eV": 0.35, "onset_of_direct_absorption_at_10_per_μm_eV": 4.84, "direct_absorption_at_589_nm_per_μm": 0, "efficiency_of_an_ideal_solar_cell_0.5_μm_thick_by_direct_absorption_percent": 0.0}, "structure": {"cell": {"a": 9.697, "b": 13.202, "c": 9.428}, "sites": [["Cs", "2a", 0, 0, 0], ["Cs", "8m", 0.25, 0.25, 0.2548], ["Cr", "2d", 0, 0, 0.5], ["Cl", "4i", 0, 0.2565, 0], ["Cl", "4j", 0, 0.1812, 0.5], ["Cl", "8o", 0.1739, 0, 0.3225]], "relaxed_in": "r²SCAN+U+rVV10 (U = 1 eV on Cr)", "starting_structure": "a guess, made by putting other elements into another crystal's structure, and relaxing or resizing it with learned potentials"}, "ground_state": {"method": "r²SCAN+U+rVV10", "program": "dft", "energy_above_hull_meV_per_atom": 89, "magnetic_order": "ferromagnetic", "kind_of_order_is_decided_in_this_method": false}, "notes_on_the_results": {"notes": ["Every transition is moved up by 1.20 eV, which makes the least direct gap 4.32 eV, as in HSE06. The band gap in HSE06 is 4.26 eV, and without a phonon or the flip of a spin nothing is absorbed between the two.", "The transition across r²SCAN+U+rVV10's least direct gap, at the zone-boundary point k = (0.5, 0.5, 0.5), is forbidden or nearly so: its Kane energy 2|p|²/m is under 0.01 eV. The first transition at that point whose mean Kane energy is 1 eV or more lies 2.09 eV higher.", "Some polarisation reaches 1 per μm at 4.57 eV, and at 4.70 eV all of them do, a spread of 0.13 eV. By axis, it is first reached at 4.70 eV along a, 4.57 eV along b and 4.66 eV along c.", "Up to 11 eV, the mean ε₂, smoothed by 0.1 eV, has peaks of 0.95 at 5.0 eV, 3.4 at 6.5 eV, 2.1 at 8.0 eV and 2.1 at 10.0 eV.", "The remaining notes are on the crystal's structure and ground state.", "The magnetic order is undecided, since the lowest states are too close to rank with confidence. The spins lie 8.2 Å or more apart and hardly couple, so they would be paramagnetic at all but the lowest temperatures.", "The gap depends on the order: in r²SCAN+U+rVV10 and on the same k-points, another state, with opposed spins and no net moment, has a gap that is 0.05 eV wider."]}, "run_times": {"this_property": ["HSE06 single point with band energies (14 atoms, 8 k-points, bands at 3 k-points, spin-polarised): 37 s on 16 vCPUs (Intel Xeon).", "r²SCAN+U+rVV10 single point with independent-particle optics (14 atoms, 64 k-points, 164 bands, k·p interpolation between the k-points, spin-polarised): 78 s on 16 vCPUs (Intel Xeon).", "r²SCAN+U+rVV10 single point with independent-particle optics (14 atoms, 64 k-points, 1 k-point for the optics, 43 empty bands, spin-polarised): 39 s on 16 vCPUs (Intel Xeon).", "Together these used 41 vCPU-minutes."]}}